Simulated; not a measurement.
{"formula": "MgInAlTe4", "space_group": "I-4", "property": "point defect", "of": {"defect": "Mg on In's site"}, "method": {"name": "HSE06 supercell at one k-point, with the atoms held where r²SCAN+rVV10 left them after a search in PBEsol, and corrected for its size", "program": "VASP 6.6.1, with our DFT code for the band gap and the permittivities, and pydefect 0.10.1 for the correction", "known_error": "This sort of defect wasn't checked systematically, but donors' levels deeper than 0.1 eV were 0.3 eV from measured ones on average, and anion vacancies' 0.5 eV; it binds localised holes less deeply than our study in r²SCAN, by up to 2 eV in the widest gaps."}, "notes": ["Charges from +1 to −1 were calculated, in a supercell of 56 atoms whose images lie 12.4 Å apart. There, at one mean-value k-point, away from Γ, VASP relaxed eight defect structures with PBEsol, and then, with r²SCAN+rVV10, the best at each charge that the defect held. A relaxation stops, often at its first step in the second functional, once it is predicted to gain under 4 meV more in the first or 8 meV in the second, and that gain is counted. One that runs out of steps may have up to 50 meV left. The size correction (after Kumagai and Oba) uses a static permittivity of 9.2 to 10.1 by axis.", "Only the nearest neighbours are listed, so longer bonds may be left out.", "The remaining notes are on the crystal's structure and ground state.", "The gap in r²SCAN+rVV10 is typically 20 to 30% too narrow, by our tests.", "With spin–orbit coupling a gap in r²SCAN+rVV10 is usually too narrow, so it needn't be nearer the real one than the gap without."], "caution": "Some of these results are doubtful; see the notes after them.", "values": {"host_band_gap_eV": 2.18, "stable_charges": [0, -1], "further_charges_may_be_stable": true, "transition_levels": [{"charges": "0/-1", "above_valence_band_eV": null, "below_conduction_band_eV": null}]}, "structure": {"cell": {"a": 6.198, "c": 12.212}, "sites": [["Mg", "2a", 0, 0, 0], ["In", "2c", 0, 0.5, 0.25], ["Al", "2b", 0, 0, 0.5], ["Te", "8g", 0.2144, 0.2608, 0.6303]], "relaxed_in": "r²SCAN+rVV10", "starting_structure": "a calculated one, made by putting other elements into a structure from the Materials Project or the Crystallography Open Database and relaxing it with the learned potential PET-OMat"}, "ground_state": {"method": "r²SCAN+rVV10", "program": "our DFT code", "energy_above_hull_meV_per_atom": 0, "magnetic_order": "none"}, "notes_on_the_results": {"notes": ["VASP then ran HSE06 on two of the defect's structures and on the perfect cell, with the atoms held. Those are the states that were stable in r²SCAN or might become so, and the hybrid hasn't tested any other charge. The valence-band top is the perfect cell's highest level, moved by r²SCAN's step from its k-point to the true top, and the gap of 2.2 eV is HSE06's by our DFT code. These values leave out spin–orbit coupling, which narrows the ground state's gap by 0.24 eV.", "As the Fermi level rises through the gap, the defect's charge goes from 0 to −1. (0/−1) isn't settled: at a charge of 0, the study in r²SCAN, with self-interaction taken out, traps its hole, and the hybrid binds it less than that study does, and by under 0.6 eV if at all, on a structure from that study. It isn't known whether the defect can turn positive.", "Counting from the valence-band top, the study from r²SCAN+rVV10's energies, in the same gap, has (0/−1) at 0.46 eV. That study's energy at a charge of 0 isn't plain r²SCAN's, whose self-interaction tends to spread a carrier. The trapped hole's energy is taken from its orbital, as calculated in the same structure without that carrier.", "At a charge of −1, it has 4 Te at 2.79 Å, where In had 4 Te at 2.81 Å.", "With self-interaction taken out, the study in r²SCAN traps a hole 0.46 eV from the valence-band top, at a charge of 0. Methods can differ by half an eV or more on such a carrier, even on one structure.", "These further numbers aren't settled. A state at a charge of 0 isn't counted, since a carrier is bound less than in r²SCAN with its self-interaction taken out. If it is counted, then by HSE06's own states, at 0 and −1, (0/−1) lies 0.25 eV above the valence-band top.", "No starting structure put a second hole into the first one's distortion, so a state with two may lie lower than any here, which would deepen its level or add one."]}, "run_times": {"this_property": ["Our DFT code, r²SCAN single point, 2 runs (7 atoms): 9 s (36 k-points) and 17 s (200 k-points) on 4 vCPUs (AMD EPYC).", "Our DFT code, r²SCAN single point with band energies, 2 runs (7 atoms, 36 k-points): 12 s (bands at 27 k-points) and 20 s (bands at 62 k-points) on 4 vCPUs (AMD EPYC).", "Our DFT code, HSE06 single point with band energies (7 atoms, 4×4×4 k-mesh, bands at 2 k-points): 43 s on 16 vCPUs (AMD EPYC).", "Our DFT code, r²SCAN single point with band energies (7 atoms, 75 k-points, bands at 4 k-points): 11 s on 4 vCPUs (Intel Xeon 6975P-C).", "Our DFT code, r²SCAN DFPT Γ-point phonons, permittivity and Born charges with their ground state (7 atoms, 75 k-points, 7×7×7 k-mesh for the density and further k-points of its own for the field's response): 2.9 min on 4 vCPUs (AMD EPYC).", "pydefect, finite-size charge corrections, 14 runs: 2 to 4 s each on 4 vCPUs, summing to 42 s.", "Its runs, timed or not, include those on the perfect crystal, and the semilocal search for the defect's structures."]}}